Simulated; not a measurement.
{"formula": "BaTiF5", "space_group": "C2/c", "property": "band gap", "method": {"name": "HSE06, without phonons or spin–orbit coupling", "program": "dft", "known_error": "In our tests on 44 magnetic insulators of 3d metals, HSE06 missed the measured gap, mostly an edge of absorption, by 0.7 eV on average, and was usually too wide."}, "notes": ["Excitations within a partly filled d shell can absorb light far below this gap.", "Coordinates of k are in the reciprocal axes of the conventional cell.", "The remaining notes are on the crystal's structure and ground state.", "r²SCAN+U can choose the wrong magnetic order, or give one to a crystal that really has none.", "A U can give moments to a compound with one d electron that really has none, as it does the metal SrVO₃, and VO₂, whose ions really pair."], "values": {"band_gap_eV": 3.58, "gap_type": "indirect", "valence_top_at": "zone-boundary point k = (1, 0, −0.5)", "conduction_bottom_at": "zone-boundary point k = (1, 0, 0)", "least_direct_gap_eV": 3.61, "least_direct_gap_at": "zone-boundary point k = (1, 0, 0)", "sizes_of_the_largest_moments_within_atomic_spheres_μB": {"Ti": 0.7}}, "structure": {"cell": {"a": 9.796, "b": 7.132, "c": 8.162, "beta": 114.16}, "sites": [["Ba", "4e", 0, 0.4523, 0.25], ["Ti", "4a", 0, 0, 0], ["F", "4e", 0, 0.0615, 0.25], ["F", "8f", 0.0108, 0.2799, 0.9718], ["F", "8f", 0.2113, 0.017, 0.6058]], "relaxed_in": "r²SCAN+U (U = 1.4 eV on Ti)", "starting_structure": "a calculated one from the Alexandria database"}, "ground_state": {"method": "r²SCAN+U", "program": "dft", "energy_above_hull_meV_per_atom": 37, "band_gap_eV": 2.32, "magnetic_order": "antiferromagnetic"}, "notes_on_the_results": {"notes": ["The remaining notes are on the crystal's structure and ground state.", "The crystal lies 37 meV per atom above another structure of this formula, one from our own calculations in space group P2_12_12_1."]}, "run_times": {"this_property": ["HSE06 single point with band energies (14 atoms, 45 k-points, bands at 6 k-points, spin-polarised): 69 s on 16 vCPUs (AMD EPYC)."]}}